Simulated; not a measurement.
{"formula": "Mg2Ni2Ge", "space_group": "Immm", "property": "orbital make-up of the electronic states", "method": {"name": "r²SCAN, with Löwdin's projections of the states", "program": "our DFT code", "known_error": "In our tests on 61 crystals, our DFT code and VASP agreed within 0.05 eV on a centre and 1 point on a share nine times in ten, but another choice of orbitals often changes a share by 10 to 60% of itself, and typically moves a centre by 0.1 eV, or by 0.3 for an early metal's d and 0.7 for a metal's p."}, "notes": ["Our DFT code projects the states on free atoms' orbitals, made orthogonal by Löwdin's method, and our own script averages over energy, so counts and shares are approximate.", "A shell's centre is the mean energy of the middle 80% of its filled states, over all its element's atoms, and its marks are the means around their 10% and 90% points. Its count includes its share of the bonds, so a formally empty shell has one too.", "Energies are from the Fermi level, and states are counted down to −12 eV, or −17 for Ge 4s and Ge 4p. A shell may have gaps between its marks, so its centre is a mean and needn't be a level. Weight in a distant band can pull a mark far out, and the centre too.", "Densities of states are of both spins, and are converged to about 5%, except beside narrow peaks and in dips. Those at the Fermi level are averaged over about 0.1 eV, so beside a steep edge they take in its tail.", "The rest of the states lies in shells that aren't named, such as most elements' outer s, or in no orbital, as between the atoms. Most metals' empty p shells aren't projected on, so their neighbours' counts and shares take in part of that weight."], "structure": {"cell": {"a": 3.848, "b": 4.989, "c": 7.867}, "sites": [["Mg", "4i", 0, 0, 0.3065], ["Ni", "4g", 0, 0.2569, 0], ["Ge", "2b", 0, 0.5, 0.5]], "relaxed_in": "r²SCAN", "starting_structure": "a calculated one from the Alexandria database"}, "values": {"filled_shells": {"Ni 3d": {"electrons_per_atom": 9.0, "centre_eV": -1.94, "lower_mark_eV": -3.3, "upper_mark_eV": -0.9}, "Ge 4s": {"electrons_per_atom": 1.6, "centre_eV": -9.29, "lower_mark_eV": -10.7, "upper_mark_eV": -3.2}, "Ge 4p": {"electrons_per_atom": 3.6, "centre_eV": -3.94, "lower_mark_eV": -6.0, "upper_mark_eV": -0.8}}, "states_at_the_fermi_level_per_eV_per_atom": 0.33, "mean_states_per_eV_per_atom_in_ranges_from_the_fermi_level": {"−1.5 to 0 eV": 0.81, "−0.3 to 0 eV": 0.4, "0 to 0.3 eV": 0.34, "0 to 1.5 eV": 0.35}, "shares_at_the_fermi_level_percent": {"Ni 3d": 45, "Ge 4p": 26, "Ge 4s": 2, "the rest": 27}, "states_at_the_fermi_level_per_eV_per_atom_of_its_element": {"Ni 3d": 0.38, "Ge 4s": 0.039, "Ge 4p": 0.43}}, "ground_state": {"method": "r²SCAN", "program": "our DFT code", "energy_above_hull_meV_per_atom": 57, "magnetic_order": "none"}, "notes_on_the_results": {"notes": ["Within 1.5 eV of the Fermi level the density of states, per eV and atom and averaged over about 0.1 eV, is highest (1.77) at the lower end of that range. Within 1.5 eV of the Fermi level it is lowest (0.26) at the upper end of that range."]}, "run_times": {"this_property": ["Our DFT code, r²SCAN single point with density of states (5 atoms, 10×10×10 k-mesh, 19×19×19 k-mesh for the density of states): 20 s on 16 vCPUs (AMD EPYC)."]}}